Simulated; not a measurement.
{"formula": "BaSn2", "space_group": "P-3m1", "property": "Seebeck coefficient against doping and temperature", "of": {"carriers": "holes"}, "method": {"name": "Boltzmann equation at a constant relaxation time, on r²SCAN's bands with spin–orbit coupling", "program": "The DFT code and BoltzTraP2 26.3.1", "known_error": "In our tests on six undoped semimetals at 300 K, it had the wrong sign in four, and missed the measured coefficients by 9 to 177 μV/K. In later tests with the DFT code on ScAs and WSi₂, whose bands overlap by over 1 eV, it had the right signs, and missed their small coefficients by up to 7 μV/K. In our tests on 18 doped crystals with gaps under 1 eV in r²SCAN, it missed 76 measured coefficients by 24 μV/K in the median, and nine in ten by under 100."}, "notes": ["BoltzTraP2 interpolated the bands from 598 k-points that symmetry leaves distinct, and misses further points near the edges by about 1 meV.", "Each mass is that of one parabolic band with as many holes and the same conductivity or Seebeck coefficient. Those are of the holes alone, and count the undoped crystal's own among them.", "The values without an axis are for grains of all orientations side by side.", "While one sign of carrier conducts, the coefficient depends on how the relaxation time changes with energy, and not on its length. The second set of values has scattering in proportion to the density of states, which in doped crystals missed measurements by more, nearly always falling short, and sometimes had the wrong sign. Among undoped semimetals it had the measured sign in CoSi, NbP, NbAs, TaAs and ScAs, but on r²SCAN's bands not in Fe₂VAl.", "Doping only moves the Fermi level in the static crystal's bands, which is crude at 10²¹ per cm³. Phonon drag and polarons are left out, and whether the crystal can be so doped or so heated isn't calculated."], "caution": "Some of these results are doubtful; see the notes after them.", "values": {"net_doping_per_cm3": [1e+18, 1e+19, 1e+20, 1e+21], "seebeck_coefficient_microvolt_per_K": {"300 K": [63, 86, 54, null], "600 K": [20, 33, 78, null], "900 K": [-10, -2, 53, 53]}, "seebeck_coefficient_with_scattering_by_density_of_states_microvolt_per_K": {"300 K": [75, 73, 26, null], "600 K": [68, 68, 49, null], "900 K": [58, 58, 52, -12]}, "seebeck_coefficient_by_axis_microvolt_per_K": {"a": {"300 K": [61, 86, 53, null], "600 K": [15, 28, 76, null], "900 K": [-18, -10, 46, 44]}, "c": {"300 K": [77, 89, 55, null], "600 K": [51, 61, 91, null], "900 K": [38, 45, 89, 79]}}, "conductivity_over_relaxation_time_1e18_per_ohm_m_s": {"300 K": [5.9, 6.8, 22, null], "600 K": [13, 13, 21, null], "900 K": [21, 21, 25, 76]}, "conductivity_over_relaxation_time_by_axis_1e18_per_ohm_m_s": {"a": {"300 K": [7.5, 8.6, 28, null], "600 K": [17, 17, 27, null], "900 K": [27, 28, 31, 87]}, "c": {"300 K": [2.8, 3.3, 9.8, null], "600 K": [5.6, 5.8, 9.9, null], "900 K": [9.2, 9.4, 12, 56]}}, "undoped_seebeck_coefficient_microvolt_per_K": {"300 K": 60, "600 K": 18, "900 K": -10}, "undoped_seebeck_coefficient_with_scattering_by_density_of_states_microvolt_per_K": {"300 K": 75, "600 K": 68, "900 K": 58}, "undoped_seebeck_coefficient_by_axis_microvolt_per_K": {"a": {"300 K": 57, "600 K": 13, "900 K": -19}, "c": {"300 K": 75, "600 K": 50, "900 K": 37}}, "undoped_conductivity_over_relaxation_time_1e18_per_ohm_m_s": {"300 K": 5.8, "600 K": 13, "900 K": 21}, "undoped_conductivity_over_relaxation_time_by_axis_1e18_per_ohm_m_s": {"a": {"300 K": 7.4, "600 K": 17, "900 K": 27}, "c": {"300 K": 2.8, "600 K": 5.6, "900 K": 9.2}}, "undoped_carriers_of_each_sign_per_cm3": {"300 K": 1.3e+19, "600 K": 3.8e+19, "900 K": 7.6e+19}, "fermi_level_below_the_valence_band_top_eV": {"300 K": [0.04, 0.05, 0.15, null], "600 K": [0.05, 0.06, 0.14, null], "900 K": [0.07, 0.08, 0.14, 0.52]}, "conductivity_mass_in_electron_masses": {"300 K": [0.086, 0.089, 0.13, null], "600 K": [0.12, 0.12, 0.15, null], "900 K": [0.16, 0.16, 0.18, 0.37]}, "seebeck_mass_in_electron_masses": {"300 K": [0.42, 0.43, 0.4, null], "600 K": [0.42, 0.42, 0.41, null], "900 K": [0.42, 0.42, 0.42, 0.6]}, "highest_power_factor_over_relaxation_time_1e10_W_per_m_K2_s": {"300 K": 9.5, "600 K": 14, "900 K": 21}, "doping_at_that_power_factor_per_cm3": {"300 K": 4e+19, "600 K": 1e+20, "900 K": 1e+21}, "seebeck_coefficient_at_that_power_factor_microvolt_per_K": {"300 K": 87, "600 K": 74, "900 K": 53}, "overlap_of_these_bands_eV": 0.03}, "structure": {"cell": {"a": 4.705, "c": 5.623}, "sites": [["Ba", "1a", 0, 0, 0], ["Sn", "2d", "1/3", "2/3", 0.3972]], "relaxed_in": "r²SCAN", "starting_structure": "a measured one from the Crystallography Open Database"}, "ground_state": {"method": "r²SCAN", "program": "dft", "energy_above_hull_meV_per_atom": 0, "magnetic_order": "none"}, "notes_on_the_results": {"notes": ["The undoped crystal's own electrons and holes change the coefficient by 10 μV/K or more up to 10¹⁹ per cm³ at 300 K, up to 10²⁰ at 600 K and up to 10²⁰ at 900 K, and the second set's often at heavier doping and lower temperature too. Those values, of which some even have their sign reversed, hang on the overlap, and on giving electrons and holes the same relaxation time. r²SCAN can close a real gap. HSE06 gives these bands no gap.", "The bands have an overlap of 0.03 eV, against an overlap of 0.07 eV without spin–orbit coupling. A narrow gap or an overlap can change much with the method, and these results with it.", "Within 0.3 eV of their top, the valence bands have maxima at a point near k = (0.1, 0, 0.35) (6 valleys). Here k is in the reciprocal axes of the conventional cell. Valleys with a barrier of under 15 meV between them count as one.", "If the real crystal has a gap, even HSE06 may leave it too narrow or closed, since the structure was relaxed without one, which can move the bonds that set it.", "The undoped values hang on the overlap, and the coefficient above all on the assumption that electrons and holes have the same relaxation time. At 900 K the two sets disagree even in its sign, so the bands alone don't settle it.", "A null Seebeck coefficient at one doping is where the Fermi level would lie over 0.5 eV beyond the overlap, which wasn't calculated.", "The highest power factor is sought among the dopings of 10¹⁷ to 10²¹ per cm³ that give the coefficient the carriers' own sign, and leave the Fermi level within 0.5 eV of the overlap. At 900 K it is still rising at one of those limits. At 300, 600 and 900 K its coefficient is under 100 μV/K in size, so the carriers' own conduction of heat would leave a poor thermoelectric.", "The remaining notes are on the crystal's structure and ground state.", "The ground state's bands, in r²SCAN, touch or overlap only slightly, and that functional can close a real gap."]}, "run_times": {"this_property": ["r²SCAN+SOC single point with band energies (3 atoms, 180 k-points, bands at 55 k-points): 17 s on 4 vCPUs (AMD EPYC).", "r²SCAN+SOC single point with band energies, 3 runs (3 atoms, 180 k-points): from 12 s (bands at 165 k-points) to 19 s (bands at 160 k-points) on 16 vCPUs (AMD EPYC), summing to 46 s.", "BoltzTraP2, band interpolation and Boltzmann transport (3 atoms, 5 bands, 598 irreducible k-points): 37 s on 4 vCPUs (Intel Xeon).", "BoltzTraP2, band interpolation and search for valleys (3 atoms, 5 bands, 598 irreducible k-points): 32 s on 4 vCPUs (Intel Xeon).", "Together these used 18 vCPU-minutes."]}}